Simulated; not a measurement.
{"formula": "Li2PaI8", "space_group": "C2/m", "property": "plasma frequency and Fermi velocity", "method": {"name": "r²SCAN+rVV10", "program": "The DFT code and BoltzTraP2 26.3.1", "known_error": "In our tests on 28 metals, its plasma frequencies missed the measured ones by 13% in the median and were mostly too high, most of all in the magnets Fe and FeSn, at 1.7 and 2.6 times the measured."}, "notes": ["BoltzTraP2 interpolated the bands from 7665 irreducible k-points. The sums over the Fermi surface are at 300 K, without spin–orbit coupling. The plasma frequency is Drude's, unscreened. All electrons are taken to have one mean free path λ, which isn't calculated. Correlations that make electrons heavier are left out.", "In reality an actinide's 5f bands are much changed by spin–orbit coupling and by correlation, which are left out, so these figures are only a rough guide wherever those bands reach the Fermi level.", "The remaining notes are on the crystal's structure and ground state.", "Few compounds of Pa have been made, so a missing competing phase is likelier than usual."], "caution": "Some of these results are doubtful; see the notes after them.", "structure": {"cell": {"a": 11.996, "b": 11.582, "c": 6.658, "beta": 95.62}, "sites": [["Li", "4i", 0.2593, 0, 0.7194], ["Pa", "2a", 0, 0, 0], ["I", "4i", 0.1981, 0, 0.2934], ["I", "4i", 0.4824, 0, 0.7482], ["I", "8j", 0.1119, 0.1814, 0.782]], "relaxed_in": "r²SCAN+rVV10", "starting_structure": "a calculated one from the Alexandria database"}, "values": {"plasma_frequency_eV": 1.93, "rms_fermi_velocity_1e5_m_per_s": 5.77, "resistivity_times_mean_free_path_1e-16_ohm_m2": 130, "lowest_plasma_frequency_eV": 0.08, "highest_plasma_frequency_eV": 3.34, "resistivity_times_mean_free_path_along_best_axis_1e-16_ohm_m2": 43.7, "resistivity_times_mean_free_path_along_worst_axis_1e-16_ohm_m2": null}, "ground_state": {"method": "r²SCAN+rVV10", "program": "dft", "energy_above_hull_meV_per_atom": 89, "magnetic_order": "none"}, "notes_on_the_results": {"notes": ["The plasma frequency is 3.34 eV along c, 0.13 normal to the bc plane and 0.08 along b, with a root mean square of 1.93. On their own k-mesh, these sums have 0.18 states per eV and atom at the Fermi level.", "The resistivity times λ is 43.7 × 10⁻¹⁶ Ω m² along c, 7800 normal to the bc plane and 13000 along b, with a harmonic mean of 130. A product of over 999 isn't given as a value, since it is only rough, and the k-mesh's noise can make it far too low.", "These figures aren't quite converged: between the two densest k-meshes that were used, the lowest, the middle and the highest plasma frequency differ by 0.01, 0.01 and 0.11 eV, and their root mean square by 3%.", "A plasma frequency under 0.2 eV may be mostly the k-mesh's noise.", "Its free electrons move almost only along one direction. Such a metal often opens a gap by a Peierls distortion, which needs a larger cell or less symmetry than the relaxation allows.", "The remaining notes are on the crystal's structure and ground state.", "In our runs, under 1% of the halogen-rich crystals that began from a measured structure were metals without moments. So the real crystal may distort, split its valences or take moments, and have a gap, though HSE06 seldom opened one in such a metal's own structure.", "Spin–orbit coupling takes the ground state's density of states at the Fermi level from 0.14 to 0.38 per eV per atom."]}, "run_times": {"this_property": ["r²SCAN+rVV10 single point with band energies, 17 runs (11 atoms, 108 k-points): from 19 s (bands at 141 k-points) to 2.6 min (bands at 1,278 k-points) on 16 vCPUs (Intel Xeon), summing to 19 min.", "BoltzTraP2, band interpolation and Boltzmann transport, 5 runs (11 atoms, 5 bands): from 2 s (141 irreducible k-points) to 35 s (2,663 irreducible k-points) on 4 vCPUs (AMD EPYC), summing to 49 s.", "BoltzTraP2, band interpolation and Boltzmann transport (11 atoms, 5 bands, 7,665 irreducible k-points): 2.0 min on 32 vCPUs (AMD EPYC).", "Together these used 6.3 vCPU-hours."]}}